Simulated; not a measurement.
{"formula": "Ag2Ga2TeSe3", "space_group": "C2", "property": "point defect", "of": {"defect": "N on Se's site", "site": ["Se", "2b", 0, 0.2561, 0.5]}, "method": {"name": "HSE06 supercell at one k-point, with the atoms held where r²SCAN+rVV10 left them after a search in PBEsol, and corrected for its size", "program": "VASP 6.6.1, with our DFT code for the band gap and the permittivities, and pydefect 0.10.1 for the correction", "known_error": "Only two deep acceptors' levels were checked, which were 0.06 and 0.13 eV deeper than measured."}, "notes": ["Only the nearest neighbours are listed, so longer bonds may be left out.", "A shallow level's depth isn't the hybrid's own, since the model takes its mass and permittivity from the study in r²SCAN.", "The remaining notes are on the crystal's structure and ground state.", "r²SCAN+rVV10 puts Cu's and Ag's filled d levels too high, so such a compound's gap is typically 0.6 to 1.1 eV too narrow, and can close."], "caution": "Some of these results are doubtful; see the notes after them.", "structure": {"cell": {"a": 12.629, "b": 6.01, "c": 6.144, "beta": 117.71}, "sites": [["Ag", "4c", 0.1343, 0, 0.8754], ["Ga", "4c", 0.1276, 0.4748, 0.3867], ["Te", "2a", 0, 0.7146, 0], ["Se", "2b", 0, 0.2561, 0.5], ["Se", "4c", 0.251, 0.2306, 0.286]], "relaxed_in": "r²SCAN+rVV10", "starting_structure": "a calculated one from the Materials Project"}, "values": {"host_band_gap_eV": 1.37, "stable_charges": [0, -1], "transition_levels": [{"charges": "0/-1", "above_valence_band_eV": 0.04, "below_conduction_band_eV": 1.33, "kind": "shallow acceptor"}]}, "ground_state": {"method": "r²SCAN+rVV10", "program": "our DFT code", "energy_above_hull_meV_per_atom": 12, "magnetic_order": "none"}, "notes_on_the_results": {"notes": ["Charges from +1 to −1 were calculated, in a supercell of 48 atoms whose images lie 11.1 Å apart. There, at one mean-value k-point, away from Γ, VASP relaxed nine defect structures with PBEsol, and then, with r²SCAN+rVV10, the best at each charge that the defect held. A relaxation stops, often at its first step in the second functional, once it is predicted to gain under 4 meV more in the first or 8 meV in the second, and that gain is counted. One that runs out of steps may have up to 50 meV left. The size correction (after Kumagai and Oba) uses a static permittivity of 10.8 to 11.1 by axis. Of two sites it is on the one that is lowest at a charge of −1, by 0.08 eV in PBEsol. Its other charges were started only there, and on another site its levels may differ.", "VASP then ran HSE06 on two of the defect's structures and on the perfect cell, with the atoms held. Those are the states that were stable in r²SCAN or might become so, and the hybrid hasn't tested any other charge. The valence-band top is the perfect cell's highest level, moved by r²SCAN's step from its k-point to the true top, and the gap of 1.4 eV is HSE06's by our DFT code. These values leave out spin–orbit coupling, which narrows the ground state's gap by 0.07 eV.", "As the Fermi level rises through the gap, the defect's charge goes from 0 to −1. (0/−1) is shallow: no deeper state of its hole was found, and a hydrogen-like model with a calculated band mass of 0.33 free-electron masses binds it by roughly 0.037 eV. No positive state was found to be stable in the gap.", "Counting from the valence-band top, the study from r²SCAN+rVV10's energies, in the same gap, has (0/−1) shallow, about 0.037 eV from the valence-band top by a hydrogen-like model.", "At a charge of −1, it has 2 Ga at 1.88 Å and 2 Ag at 2.23 Å, where Se had 2 Ga at 2.42 Å and 2 Ag at 2.63 Å, and lies 0.3 Å off the site."]}, "run_times": {"this_property": ["Our DFT code, r²SCAN single point, 2 runs (8 atoms): 11 s (48 k-points) and 19 s (200 k-points) on 4 vCPUs.", "Our DFT code, r²SCAN single point with band energies, 3 runs (8 atoms): from 8 s (120 k-points, bands at 5 k-points) to 81 s (120 k-points, bands at 194 k-points) on 4 vCPUs, summing to 1.7 min.", "Our DFT code, HSE06 single point with band energies (8 atoms, 75 k-points, bands at 2 k-points): 1.7 min on 16 vCPUs (AMD EPYC).", "Our DFT code, r²SCAN DFPT Γ-point phonons, permittivity and Born charges with their ground state (8 atoms, 120 k-points, 7×7×7 k-mesh for the density and further k-points of its own for the field's response): 2.9 min on 16 vCPUs (AMD EPYC).", "pydefect, finite-size charge corrections, 9 runs: 2 to 3 s each on 4 vCPUs, summing to 19 s.", "Its runs, timed or not, include those on the perfect crystal, and the semilocal search for the defect's structures."]}}